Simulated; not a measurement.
{"formula": "SrAl2(PO4)2F2", "space_group": "P2_12_12_1", "property": "dielectric response", "method": {"name": "r²SCAN perturbation theory, at 0 K", "program": "dft", "known_error": "In our tests against measurements, in r²SCAN, electronic permittivities of main-group and closed-shell compounds were typically 4% too high (65 crystals), and static ones under 20 were 4% off (85, mostly measured at room temperature)."}, "notes": ["The indices and the reflectance, at normal incidence, hold well below the gap and above the vibrations, and the polarisability is by Clausius and Mossotti's relation. A single permittivity is a mean over directions, and the single index and the reflectance follow from the mean electronic permittivity. The principal indices are listed lowest first, and the birefringence is their spread.", "Tensors have x along a and y in the plane of a and b, and a Born tensor is that of the atom at its site's listed position, with a row for each direction of the field. An element's sites are numbered in the structure's order.", "The listed frequencies are harmonic, at Γ and transverse, with each degenerate set given once. Stability away from Γ wasn't calculated.", "The static permittivity is for a cell that keeps its shape, so it leaves out any part from a piezoelectric strain.", "The remaining notes are on the crystal's structure and ground state.", "The gap in r²SCAN is typically 20 to 30% too narrow, by our tests."], "values": {"static_permittivity": 7.92, "electronic_permittivity": 2.55, "ionic_permittivity": 5.37, "refractive_index": 1.6, "principal_refractive_indices": [1.578, 1.605, 1.607], "birefringence": 0.029, "reflectance_below_the_gap": 0.053, "electronic_polarisability_Å3_per_formula_unit": 13.9, "static_permittivity_tensor": [[9.99, 0, 0], [0, 7.14, 0], [0, 0, 6.63]], "electronic_permittivity_tensor": [[2.49, 0, 0], [0, 2.58, 0], [0, 0, 2.58]], "born_charges_e": [{"site": "Sr", "mean": 2.5, "tensor": [[2.08, -0.03, 0.07], [-0.06, 2.72, 0.05], [0.14, -0.05, 2.71]]}, {"site": "Al1", "mean": 3.18, "tensor": [[3.24, 0.12, 0.05], [-0.1, 3.12, 0.02], [0.31, 0.14, 3.18]]}, {"site": "Al2", "mean": 3.17, "tensor": [[3.25, 0.03, -0.03], [0.33, 3.14, -0.04], [-0.06, -0.02, 3.11]]}, {"site": "P1", "mean": 3.49, "tensor": [[3.42, -0.03, -0.07], [-0.08, 3.53, -0.05], [0, -0.23, 3.51]]}, {"site": "P2", "mean": 3.48, "tensor": [[3.41, -0.05, -0.12], [0.02, 3.51, 0.01], [-0.08, -0.04, 3.5]]}, {"site": "O1", "mean": -1.72, "tensor": [[-2.06, -0.3, 0.68], [-0.38, -1.46, 0.04], [0.65, 0.02, -1.63]]}, {"site": "O2", "mean": -1.7, "tensor": [[-1.9, 0.12, 0.72], [0.11, -1.49, -0.15], [0.68, -0.17, -1.7]]}, {"site": "O3", "mean": -1.72, "tensor": [[-1.29, -0.31, -0.41], [-0.36, -1.85, -0.45], [-0.46, -0.5, -2.02]]}, {"site": "O4", "mean": -1.67, "tensor": [[-1.27, -0.34, -0.13], [-0.35, -1.89, -0.47], [-0.1, -0.44, -1.86]]}, {"site": "O5", "mean": -1.69, "tensor": [[-1.41, -0.4, -0.3], [-0.45, -1.82, -0.47], [-0.32, -0.45, -1.84]]}, {"site": "O6", "mean": -1.7, "tensor": [[-1.19, -0.25, -0.35], [-0.23, -1.97, -0.45], [-0.38, -0.47, -1.96]]}, {"site": "O7", "mean": -1.76, "tensor": [[-1.95, 0.72, 0.2], [0.71, -1.72, -0.09], [0.22, -0.1, -1.59]]}, {"site": "O8", "mean": -1.64, "tensor": [[-2.01, 0.72, -0.21], [0.64, -1.63, 0.06], [-0.24, 0.06, -1.28]]}, {"site": "F1", "mean": -1.11, "tensor": [[-1.17, -0.04, -0.34], [-0.05, -0.96, 0], [-0.36, -0.01, -1.2]]}, {"site": "F2", "mean": -1.1, "tensor": [[-1.16, -0.33, -0.05], [-0.35, -1.2, 0], [-0.04, -0.03, -0.95]]}], "infrared_active_frequencies_cm-1": [41, 42, 59, 90, 102, 106, 106, 126, 133, 142, 151, 153, 159, 163, 164, 171, 172, 172, 196, 203, 203, 209, 217, 220, 222, 224, 227, 235, 236, 244, 252, 257, 258, 265, 273, 273, 274, 285, 289, 291, 294, 295, 308, 324, 327, 327, 337, 338, 341, 343, 349, 349, 354, 355, 356, 367, 404, 408, 410, 421, 427, 432, 433, 437, 440, 446, 451, 458, 461, 465, 473, 479, 489, 490, 491, 495, 503, 510, 510, 525, 532, 535, 539, 542, 546, 553, 563, 565, 573, 576, 580, 581, 583, 587, 588, 606, 627, 630, 634, 635, 650, 660, 684, 690, 699, 708, 721, 740, 985, 995, 996, 999, 1004, 1011, 1019, 1024, 1025, 1031, 1036, 1038, 1040, 1055, 1061, 1083, 1095, 1117, 1119, 1123, 1135, 1145, 1146, 1155], "permittivity_that_each_adds": [0.08, 0.24, 1.51, 0.0, 0.01, 0.0, 0.0, 0.0, 0.14, 0.01, 0.13, 0.0, 0.21, 0.01, 0.06, 0.0, 0.09, 0.01, 0.0, 0.0, 0.0, 0.0, 0.02, 0.0, 0.0, 0.0, 0.0, 0.02, 0.01, 0.0, 0.0, 0.01, 0.04, 0.02, 0.0, 0.0, 0.02, 0.05, 0.01, 0.02, 0.0, 0.0, 0.0, 0.0, 0.0, 0.01, 0.0, 0.16, 0.02, 0.22, 0.18, 0.0, 0.02, 0.01, 0.0, 0.2, 0.15, 0.06, 0.03, 0.16, 0.01, 0.05, 0.0, 0.09, 0.01, 0.0, 0.0, 0.0, 0.05, 0.02, 0.06, 0.12, 0.0, 0.0, 0.02, 0.01, 0.02, 0.1, 0.01, 0.01, 0.0, 0.0, 0.0, 0.01, 0.0, 0.0, 0.01, 0.0, 0.02, 0.0, 0.02, 0.0, 0.03, 0.01, 0.0, 0.02, 0.03, 0.0, 0.01, 0.0, 0.05, 0.0, 0.0, 0.02, 0.04, 0.0, 0.0, 0.0, 0.06, 0.02, 0.0, 0.04, 0.01, 0.01, 0.05, 0.13, 0.0, 0.02, 0.04, 0.0, 0.04, 0.03, 0.01, 0.02, 0.0, 0.0, 0.0, 0.0, 0.0, 0.0, 0.0, 0.01], "other_optical_frequencies_cm-1": [37, 89, 96, 119, 125, 132, 140, 196, 205, 214, 230, 252, 268, 269, 311, 320, 329, 337, 349, 356, 368, 401, 434, 448, 462, 481, 503, 517, 523, 537, 540, 583, 605, 624, 636, 693, 711, 987, 994, 1020, 1033, 1044, 1073, 1094, 1163], "highest_polar_longitudinal_frequency_cm-1": 1186}, "structure": {"cell": {"a": 4.668, "b": 12.029, "c": 12.206}, "sites": [["Sr", "4a", 0.2473, 0.0042, 0.2633], ["Al", "4a", 0.0054, 0.1439, 0.5021], ["Al", "4a", 0.2475, 0.2499, 0.1067], ["P", "4a", 0.0278, 0.5345, 0.4993], ["P", "4a", 0.2459, 0.2599, 0.7165], ["O", "4a", 0.0118, 0.8058, 0.7188], ["O", "4a", 0.0324, 0.7936, 0.2933], ["O", "4a", 0.092, 0.1055, 0.0948], ["O", "4a", 0.0983, 0.6045, 0.6026], ["O", "4a", 0.1305, 0.6424, 0.1494], ["O", "4a", 0.1506, 0.1618, 0.644], ["O", "4a", 0.2003, 0.9518, 0.9593], ["O", "4a", 0.214, 0.5262, 0.9528], ["F", "4a", 0.0165, 0.2919, 0.9937], ["F", "4a", 0.2145, 0.2632, 0.4614]], "relaxed_in": "r²SCAN", "starting_structure": "a measured one from the Crystallography Open Database"}, "ground_state": {"method": "r²SCAN", "program": "dft", "energy_above_hull_meV_per_atom": 0, "magnetic_order": "none"}, "notes_on_the_results": {"notes": ["Of the 5.37 that the ions add to the mean permittivity, 1.51 comes from the vibration at 59 cm⁻¹ (kinetic energy 76% Sr and 11% O). The lowest vibration that adds 0.1 or more is at 42 cm⁻¹ (92% Sr), and adds 0.24. The polar vibrations' mean frequency, weighted by what each adds and taken over inverse squares, is 92 cm⁻¹. That leaves out those under 42 cm⁻¹, which together add only 0.08.", "The lowest optical vibration's kinetic energy is 93% Sr, and the highest one's 63% O and 36% P."]}, "run_times": {"this_property": ["r²SCAN DFPT Γ-point phonons, permittivity and Born charges with their ground state (60 atoms, 12 k-points, further k-points of its own for the field's response): 3.9 min on 16 vCPUs (AMD EPYC)."]}}